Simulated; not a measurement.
{"material": "amorphous Ge₂₅Se₃₈Te₃₇", "family": "infrared chalcogenide glasses", "design": {"base": "Se", "second": "Ge", "second_percent": 25, "third": "Te", "third_percent": 37, "fourth": null, "fourth_percent": 0}, "nominal_atomic_percent": {"Ge": 25.0, "Se": 38.0, "Te": 37.0}, "method": "One cell of this glass, which learned potentials quenched from the melt and DFT then relaxed. One cell's values scatter about the glass's. The melts were cooled under a load, which was chosen to bring six trial glasses near their measured densities. So fast a quench leaves more disorder than a real glass has, and the composition may really crystallise or unmix. VASP then calculated the cells in r²SCAN+rVV10 at one k-point, without spin. A cell counts as relaxed if no force is over 0.15 eV/Å. A learned potential proposes how the ions follow a strain or a field, and directions in which it slides are pinned. That can leave one cell's modulus a fifth too high. The moduli are Voigt's averages, an upper bound. Neighbours are counted within 0.4 Å of the sum of their covalent radii but not across four-membered rings, and their means are over the atoms. The mean bond length averages each kind of bond's median. The formation energy is from the elements' crystals and molecules, whose runs had their own cutoff and k-meshes, with no correction. The electrons' responses are plain r²SCAN's. The spectrum is of independent electrons on a finer mesh, with the empty bands raised by HSE06's shift. Tauc's line is fitted where α is 100,000 to 400,000 per cm. The index is at 1550 nm, from that spectrum alone. The index leaves out the defects' absorption, below the Tauc gap or under 0.25 eV in r²SCAN. A nearly gapless cell's index can be a fifth from the others'.", "check_against_measurements": {"summary": "Against measurements on chalcogenide films and glasses, this method's mean error, and its root-mean-square error in a change, were: density 3% low and 4% (32 cases, and 1 with no value); Young's modulus 14% low and 20% (32 cases); index 7% high and 11% (18 cases); dielectric constant κ 4% high and 24% (8 cases, and 2 with no value); Tauc gap 22% low and 29% (27 cases). Over amorphous materials of all sorts, they were 1% high and 2% for 50 bond lengths, and 1% high and 13% for 53 coordination numbers. Between like materials the Tauc gap did no better than predicting no change. There were too few cases to judge dielectric constant κ. No formation energy or thermal conductivity was compared.", "properties": {"density": {"bar": "met", "least_change_taken_as_resolved": "10%"}, "Young's modulus": {"bar": "missed, with an error in a change of 20%, against a bar of 13% and 44% for predicting no change", "least_change_taken_as_resolved": "22%"}, "refractive index": {"bar": "missed, with an error in a change of 11%, against a bar of 3.5% and 22% for predicting no change", "least_change_taken_as_resolved": "13%"}, "mean bond length": {"bar": "missed, with an error in a change of 2.7% among films, against a bar of 2% and 22% for predicting no change", "least_change_taken_as_resolved": "4%"}, "mean coordination number": {"bar": "missed, with an error in a change of 13% (15% among films), against a bar of 10% and 69% for predicting no change", "least_change_taken_as_resolved": "17%"}}, "failed": {"Tauc gap, between like materials": "an error in a change of 29%, against a bar of 9% and 24% for predicting no change"}}, "atoms_in_the_cell": {"Ge": 25, "Se": 38, "Te": 37}, "density_g_per_cm3": 4.745, "youngs_modulus_gpa": 15.036, "mean_coordination": 2.52, "mean_bond_length_angstrom": 2.513, "formation_energy_ev_per_atom": -0.078, "bulk_modulus_gpa": 12.201, "shear_modulus_gpa": 5.807, "failures": [], "structure_from_the_learned_potential": {"cubic_cell_side_angstrom": 14.849, "positions_angstrom": {"Ge": [[14.411, 11.406, 3.646], [8.181, 5.612, 6.723], [13.188, 13.927, 14.149], [12.855, 5.328, 10.608], [9.159, 13.559, 2.791], [7.396, 5.918, 3.466], [6.296, 0.349, 7.784], [12.534, 12.345, 1.231], [10.377, 6.879, 1.256], [0.108, 5.573, 12.859], [8.818, 8.532, 13.186], [10.247, 11.654, 5.7], [3.443, 11.178, 14.583], [0.848, 9.041, 12.764], [3.584, 10.564, 10.945], [2.4, 9.996, 3.055], [2.64, 4.299, 5.349], [0.366, 1.68, 5.903], [12.431, 10.565, 12.718], [6.019, 6.001, 12.332], [5.342, 5.211, 0.354], [12.854, 9.448, 6.748], [2.655, 7.283, 5.562], [10.554, 5.318, 8.545], [3.801, 1.021, 6.044]], "Se": [[0.418, 1.884, 3.531], [2.654, 8.415, 11.315], [10.504, 5.991, 6.293], [0.302, 5.895, 10.501], [1.089, 3.643, 7.032], [0.257, 9.064, 3.118], [6.992, 7.636, 6.732], [4.833, 2.247, 7.808], [1.793, 14.745, 6.555], [3.567, 2.459, 4.145], [11.477, 9.791, 4.829], [10.926, 13.477, 4.373], [1.953, 12.284, 3.282], [1.614, 5.907, 3.903], [1.585, 3.793, 13.12], [12.19, 3.682, 9.057], [3.75, 9.326, 1.194], [12.828, 10.168, 0.142], [7.291, 4.168, 5.099], [1.22, 11.212, 13.718], [7.888, 8.057, 4.519], [7.368, 4.919, 13.988], [5.477, 14.22, 5.764], [9.057, 5.019, 2.055], [12.747, 4.66, 12.882], [11.223, 6.997, 10.125], [4.304, 6.794, 13.784], [11.845, 1.077, 14.021], [10.524, 6.958, 13.715], [3.779, 9.261, 4.884], [5.206, 6.056, 2.555], [13.752, 9.084, 11.39], [5.032, 11.16, 12.791], [8.303, 4.657, 8.863], [4.207, 3.094, 0.26], [4.286, 5.704, 6.301], [0.546, 7.335, 14.39], [10.975, 12.267, 7.868]], "Te": [[7.654, 11.53, 5.876], [13.056, 12.894, 11.792], [0.488, 0.509, 14.588], [5.068, 10.018, 8.824], [12.8, 1.058, 6.57], [2.492, 14.714, 12.86], [7.381, 7.848, 11.147], [1.822, 12.251, 10.039], [13.518, 14.495, 8.832], [11.283, 9.88, 8.796], [7.252, 8.984, 0.352], [7.175, 11.674, 9.565], [12.696, 1.905, 3.158], [5.66, 2.166, 11.77], [5.767, 13.963, 10.043], [9.518, 0.017, 13.741], [2.41, 11.127, 7.55], [7.161, 11.941, 3.209], [6.265, 14.427, 14.649], [8.842, 0.859, 7.496], [14.249, 1.529, 10.717], [12.708, 6.383, 2.301], [13.653, 6.995, 6.525], [9.389, 9.158, 2.06], [12.664, 3.827, 1.202], [1.18, 7.54, 7.684], [14.56, 11.475, 6.504], [9.874, 12.537, 0.471], [9.511, 0.286, 10.087], [6.448, 1.556, 1.718], [1.847, 3.878, 0.814], [9.889, 10.655, 12.095], [4.977, 4.474, 10.483], [3.907, 13.385, 1.082], [8.927, 1.244, 2.974], [2.11, 1.406, 10.505], [8.483, 2.339, 11.613]]}}, "structure_relaxed_by_dft": {"cubic_cell_side_angstrom": 14.945, "positions_angstrom": {"Ge": [[14.614, 11.467, 3.593], [8.216, 5.688, 6.792], [13.188, 14.09, 14.151], [12.984, 5.373, 10.618], [9.171, 13.628, 2.817], [7.453, 6.045, 3.55], [6.323, 0.308, 7.821], [12.553, 12.572, 1.158], [10.381, 6.968, 1.316], [0.139, 5.548, 12.915], [8.927, 8.599, 13.271], [10.336, 11.773, 5.727], [3.467, 11.142, 14.693], [0.834, 9.041, 12.864], [3.541, 10.579, 11.029], [2.534, 10.004, 3.08], [2.632, 4.319, 5.51], [0.346, 1.679, 5.944], [12.544, 10.684, 12.775], [6.044, 6.008, 12.504], [5.369, 5.314, 0.478], [12.971, 9.535, 6.713], [2.644, 7.344, 5.672], [10.661, 5.409, 8.553], [3.787, 1.02, 6.124]], "Se": [[0.467, 1.991, 3.576], [2.628, 8.418, 11.399], [10.518, 6.164, 6.321], [0.35, 5.918, 10.563], [1.113, 3.571, 7.185], [0.372, 9.116, 3.083], [7.015, 7.711, 6.811], [4.789, 2.164, 7.959], [1.768, 14.801, 6.524], [3.605, 2.522, 4.271], [11.51, 9.888, 4.827], [10.978, 13.597, 4.359], [2.109, 12.311, 3.293], [1.592, 5.911, 4.056], [1.539, 3.733, 13.343], [12.33, 3.771, 8.998], [3.864, 9.309, 1.228], [12.89, 10.37, 0.136], [7.281, 4.275, 5.151], [1.204, 11.141, 13.949], [7.967, 8.156, 4.63], [7.389, 4.986, 14.192], [5.473, 14.342, 5.766], [9.126, 5.095, 2.169], [12.851, 4.653, 12.874], [11.371, 7.072, 10.135], [4.254, 6.755, 13.904], [11.82, 1.139, 14.101], [10.608, 7.024, 13.879], [3.911, 9.22, 4.907], [5.335, 6.417, 2.576], [13.878, 9.2, 11.443], [5.017, 11.165, 12.85], [8.425, 4.68, 8.914], [4.177, 3.247, 0.714], [4.239, 5.751, 6.489], [0.491, 7.325, 14.468], [11.146, 12.383, 7.879]], "Te": [[7.746, 11.694, 5.974], [13.042, 13.031, 11.802], [0.552, 0.312, 14.655], [5.063, 9.996, 8.944], [12.863, 1.047, 6.535], [2.18, 14.412, 12.613], [7.485, 7.78, 11.288], [1.843, 12.273, 10.007], [13.638, 14.622, 8.81], [11.423, 9.993, 8.792], [7.328, 9.166, 0.274], [7.205, 11.639, 9.718], [12.872, 1.991, 3.096], [5.849, 2.164, 11.946], [5.847, 13.981, 10.073], [9.526, 0.068, 13.795], [2.621, 11.115, 7.528], [7.204, 11.981, 3.304], [6.205, 14.299, 14.521], [8.828, 0.953, 7.493], [14.343, 1.651, 10.604], [12.737, 6.56, 2.354], [13.722, 7.061, 6.497], [9.389, 9.247, 2.091], [12.869, 4.041, 1.242], [1.076, 7.736, 7.736], [14.766, 11.486, 6.459], [9.879, 12.668, 0.455], [9.59, 0.338, 10.041], [6.33, 1.215, 1.625], [1.79, 4.081, 0.913], [10.007, 10.691, 12.129], [5.104, 4.44, 10.624], [3.987, 13.298, 1.138], [8.828, 1.223, 2.799], [2.11, 1.416, 10.637], [8.629, 2.377, 11.657]]}}, "run_times": ["melt and quench on a learned NEP in LAMMPS, and an anneal on PET-MAD-S 1.6, 6 runs (100 atoms): 657 to 1,114 s each on 4 vCPUs (AMD EPYC, Intel Xeon).", "r²SCAN+rVV10 relaxation in VASP, 6 runs (100 atoms): 599 to 1,266 s each on 16 vCPUs (AMD EPYC).", "r²SCAN response to a field in VASP, 4 runs (100 atoms): 1,834 to 4,206 s each on 16 vCPUs (AMD EPYC).", "r²SCAN+rVV10 force constants in VASP, 4 runs (100 atoms): 787 to 1,098 s each on 16 vCPUs (AMD EPYC, Intel Xeon).", "r²SCAN+rVV10 elastic constants in VASP, 6 runs (100 atoms): 796 to 1,374 s each on 16 vCPUs (AMD EPYC).", "HSE06 levels in VASP, 4 runs (100 atoms): 182 to 254 s each on 16 vCPUs (AMD EPYC, Intel Xeon).", "r²SCAN optical spectrum in VASP, 4 runs (100 atoms): 488 to 933 s each on 16 vCPUs (AMD EPYC)."]}